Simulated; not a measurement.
{"formula": "K3Nb2S11", "space_group": "C2/c", "property": "refractive index and optical absorption", "method": {"name": "r²SCAN+rVV10 by independent particles, moved to HSE06's gap, without excitons, local fields, phonons or spin–orbit coupling", "program": "dft", "known_error": "In our tests on 54 crystals with direct gaps over 1.2 eV, it missed the refractive index measured below the gap by 3% on average, while Abbe numbers were about a quarter too high, and absorption near the edge was often only half the measured."}, "notes": ["The onsets share the error of HSE06's gap. In our tests on 150 semiconductors to which it gave 1 to 4 eV, HSE06 missed the measured gap by 0.3 eV on average, and was up to about 1 eV too narrow in ionic ones.", "Coordinates of k are in the reciprocal axes of the conventional cell.", "The remaining notes are on the crystal's structure and ground state.", "The gap in r²SCAN+rVV10 is typically 20 to 30% too narrow, by our tests."], "structure": {"cell": {"a": 35.596, "b": 7.815, "c": 12.116, "beta": 100.7}, "sites": [["K", "8f", 0.0327, 0.1804, 0.0921], ["K", "8f", 0.1173, 0.2742, 0.8297], ["K", "8f", 0.2086, 0.3457, 0.2581], ["Nb", "8f", 0.0818, 0.2017, 0.4259], ["Nb", "8f", 0.1778, 0.2157, 0.5838], ["S", "8f", 0.0381, 0.4446, 0.4281], ["S", "8f", 0.0446, 0.0157, 0.8505], ["S", "8f", 0.0496, 0.3064, 0.5773], ["S", "8f", 0.1051, 0.3297, 0.2684], ["S", "8f", 0.1189, 0.0432, 0.5968], ["S", "8f", 0.1326, 0.4549, 0.5526], ["S", "8f", 0.1399, 0.1406, 0.3536], ["S", "8f", 0.164, 0.095, 0.0553], ["S", "8f", 0.184, 0.4941, 0.4987], ["S", "8f", 0.2037, 0.2376, 0.7649], ["S", "8f", 0.2344, 0.1366, 0.502]], "relaxed_in": "r²SCAN+rVV10", "starting_structure": "a measured one from the Crystallography Open Database"}, "values": {"refractive_index_at_long_wavelengths": 2.33, "electronic_permittivity": 5.43, "refractive_index_at_589_nm": 2.56, "refractive_index_at_589_nm_by_polarisation": {"at 29° from c": 2.49, "along b": 2.49, "at 18° from a": 2.7}, "birefringence_at_long_wavelengths": 0.107, "birefringence_at_589_nm": 0.207, "abbe_number": null, "onset_of_direct_absorption_at_1_per_μm_eV": 2.35, "onset_above_band_gap_eV": 0.04, "onset_of_direct_absorption_at_10_per_μm_eV": 2.87, "direct_absorption_at_589_nm_per_μm": 0, "efficiency_of_an_ideal_solar_cell_0.5_μm_thick_by_direct_absorption_percent": 14.9}, "ground_state": {"method": "r²SCAN+rVV10", "program": "dft", "energy_above_hull_meV_per_atom": 3, "magnetic_order": "none"}, "notes_on_the_results": {"notes": ["Every transition is moved up by 0.67 eV, which makes the least direct gap 2.35 eV, as in HSE06. The band gap in HSE06 is 2.32 eV, and without phonons nothing is absorbed between the two.", "The transition across r²SCAN+rVV10's least direct gap, at a point near k = (0, 0.38, 0), is weak: its Kane energy 2|p|²/m is 0.08 eV, as a mean over polarisations. The first transition at that point whose mean Kane energy is 1 eV or more lies 1.68 eV higher.", "Some polarisation reaches 1 per μm at 2.35 eV, and at 2.67 eV all of them do, a spread of 0.32 eV. The first polarisation lies at 24° from a and the last along b, 90° apart.", "Up to 9 eV, the mean ε₂, smoothed by 0.1 eV, has peaks of 2.8 at 3.3 eV, 6.0 at 4.8 eV, 5.4 at 5.6 eV and 5.4 at 7.0 eV.", "The mean index rises by 0.1362 from 656 to 486 nm, for an Abbe number of 11.5, which doesn't count, since the crystal absorbs at or near those wavelengths.", "Sunlight (AM1.5G) offers 8.7 mA/cm² above the band gap of 2.32 eV, of which a film 500 nm thick on a mirror, with no reflection at its front, absorbs 8.0. With only the radiative loss of a perfect absorber with that gap, a film's efficiency would be 14.9%."]}, "run_times": {"this_property": ["HSE06 single point with band energies (64 atoms, 6 k-points, bands at 2 k-points): 2.0 min on 32 vCPUs (Intel Xeon).", "r²SCAN+rVV10 single point with independent-particle optics (64 atoms, 15 k-points, 575 bands, k·p interpolation between the k-points): 2.3 min on 16 vCPUs (Intel Xeon).", "r²SCAN+rVV10 single point with independent-particle optics (64 atoms, 15 k-points, 1 k-point for the optics, 151 empty bands): 2.3 min on 16 vCPUs (Intel Xeon).", "Together these used 2.3 vCPU-hours."]}}